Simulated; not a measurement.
{"material": "amorphous SiO₂/largely crystalline HfO₂ with an oxide layer of 50% In and 50% Li", "family": "dipole layers between amorphous silica and largely crystalline hafnia", "design": {"dopant": "Li", "codopant": "In", "share": 50}, "added_cations_1e14_per_cm2": {"In": 3.63, "Li": 3.63}, "method": "Learned potentials made this structure. NEP89 quenched the two films, and PET-MAD relaxed them, and then, with every mass set to 25 u, melted the middle of the stack at 5000 K, held it at 3200 K for 4.5 ps, cooled it to 1400 K in 9 ps and then to 100 K, and relaxed it. r²SCAN at 500 eV (PAW, Γ point, dipole correction) then relaxed it for up to 12 steps, towards 0.12 eV/Å. Atoms tagged 0 stayed where the potentials put them, and those tagged 2 moved as one body. The undoped stacks' and crystalline oxides' values were calculated beforehand in the DFT code, with the same PAW files. A threshold shift is the vacuum step of a blank, which is the same stack with a layer of HfO₂, less this stack's.", "check_against_measurements": "This method missed its check: for six elements, differences between mean shifts were 0.32 V off, where 0.25 was allowed and predicting no change gives 0.44. That supports a large change's direction, and not its size. The other quantities are unchecked. No measured shift was compared for In. No measured shift was compared for Li.", "limits": "There is no silicon channel, gate metal or fixed charge, and the layer was put at the interface by hand. The potentials have no explicit long-range electrostatics. PET-MAD's energies favour large dipoles more than r²SCAN's do, so it probably exaggerates differences between layers. The slab's free faces can set its gap. The melt's height is fixed by an assumed volume for each oxide, which the added thickness mostly repeats.", "note": "This is one small glass. Its step scatters from glass to glass by 0.6 to 1.2 V, depending on the layer, so only the mean of many is a prediction. A state's shares are as the DFT code divides it among the atoms, and another division would give other shares.", "zero_of_the_shifts": "The blank only adds HfO₂ to HfO₂, which should shift nothing, yet its vacuum step lies 0.26 ± 0.05 V from that of the stack with no layer, for an unknown cause. So the zero of these shifts is unsure by about that much, and those from the blank were mostly more negative than the measured ones.", "threshold_shift_of_all_cells_V": {"mean": -0.662, "standard_error": 0.074, "cells": 127, "mean_from_the_stack_with_no_layer": -0.394}, "r2SCAN": {"vacuum_step_hafnia_less_silica_eV": -0.805, "slab_gap_eV": 4.031, "highest_filled_state_shares": {"O": 0.96, "Si": 0.0, "Hf": 0.04, "In": 0.0, "Li": 0.0}, "lowest_empty_state_shares": {"O": 0.53, "Si": 0.04, "Hf": 0.16, "In": 0.25, "Li": 0.02}, "threshold_shift_V": -0.885, "largest_force_left_eV_per_angstrom": 0.065, "dopants": {"In": {"effective_coordination_number": 4.8, "oxygen_bond_angstrom": 2.126, "share_of_its_oxygens_on_Si": 0.45, "share_of_its_oxygens_on_Hf": 0.55}, "Li": {"effective_coordination_number": 3.36, "oxygen_bond_angstrom": 1.981, "share_of_its_oxygens_on_Si": 0.83, "share_of_its_oxygens_on_Hf": 0.42}}, "Si_O_Si_bridges": 41, "oxygens_on_one_Si": 14, "O_O_bonds": 0}, "structure_from_the_learned_potentials": {"cell_angstrom": [10.5, 10.5, 28.0], "elements": "O O O O O O O O O Si O O Si Si O Si Si Si O O O O O O O Si O O O O O Si O O O O O O O O O O Si Si Si O Si O O O Si O O O Si Si O O Si Si Si O Si O Si Si O O Si O Si Si O Hf O O O O O O O Hf Hf O O O Hf Hf O Hf O O O Hf Hf O Hf O O O Hf O O O O O O Hf O O O O Hf O O Hf O Hf Hf O O O O Hf O Hf O O O O O Hf O Hf Hf O Hf Hf O Hf O Hf O O In O O In Li O Li Li In In Li O O O O O", "tags": "1001000100101011101011011101100011011110001100100000001011101111101100002221211212211121211222111111121212112122211111221221121112222212212221221111111111111111", "positions_angstrom": [[4.009, 0.518, 9.678], [7.977, 2.748, 6.827], [0.426, 9.484, 7.41], [2.539, 6.808, 11.901], [2.584, 2.646, 5.7], [4.185, 0.449, 6.161], [9.515, 9.741, 5.223], [1.485, 5.832, 9.7], [2.039, 4.202, 7.726], [7.746, 1.691, 8.023], [9.643, 0.06, 13.205], [6.371, 1.012, 7.566], [2.455, 1.029, 9.483], [0.568, 9.525, 5.783], [6.651, 5.667, 19.117], [5.349, 5.232, 9.684], [1.327, 5.952, 11.288], [9.56, 9.828, 8.197], [5.915, 9.26, 10.665], [1.297, 8.131, 5.286], [9.754, 8.843, 9.552], [3.603, 3.012, 12.557], [8.597, 4.931, 5.586], [8.467, 8.346, 11.774], [7.586, 2.254, 9.526], [2.138, 2.99, 11.835], [0.085, 3.268, 6.198], [8.109, 5.231, 14.832], [0.927, 5.399, 14.896], [8.351, 9.051, 7.442], [9.152, 0.88, 8.027], [5.559, 10.349, 6.819], [5.938, 4.072, 13.036], [0.06, 6.955, 11.428], [2.138, 6.81, 7.462], [1.388, 10.498, 10.06], [2.257, 2.447, 10.316], [5.936, 1.875, 11.626], [1.384, 4.455, 11.884], [9.245, 4.48, 8.17], [2.243, 1.184, 7.852], [7.773, 6.522, 7.537], [9.349, 7.629, 10.585], [3.536, 9.184, 13.931], [9.147, 3.828, 6.661], [1.614, 5.299, 5.403], [5.096, 3.247, 11.942], [8.038, 7.598, 5.2], [1.598, 0.23, 5.45], [6.657, 4.666, 8.797], [1.607, 3.85, 6.208], [4.051, 5.562, 8.72], [10.165, 6.702, 6.566], [6.602, 9.758, 5.679], [7.463, 1.822, 11.073], [1.216, 6.734, 6.126], [2.412, 9.45, 12.633], [8.561, 6.358, 9.98], [4.765, 9.556, 9.635], [2.69, 1.112, 6.283], [6.728, 6.083, 15.343], [3.439, 8.552, 10.121], [8.365, 9.891, 12.442], [5.768, 6.415, 10.651], [3.143, 8.281, 11.691], [8.066, 5.465, 8.717], [4.835, 3.949, 10.528], [8.122, 0.351, 11.164], [8.619, 6.443, 6.164], [5.19, 9.317, 8.051], [2.451, 5.576, 8.474], [8.099, 9.102, 5.83], [5.555, 3.88, 20.982], [4.086, 7.381, 22.37], [2.79, 2.134, 22.745], [1.894, 7.214, 17.495], [5.232, 9.13, 22.795], [8.634, 4.028, 17.601], [8.724, 8.628, 18.478], [8.085, 3.882, 20.792], [0.712, 3.772, 17.119], [6.672, 5.63, 21.273], [1.421, 2.134, 21.27], [1.33, 2.382, 19.111], [9.979, 6.612, 16.772], [3.05, 0.877, 17.94], [1.423, 9.132, 21.268], [1.161, 7.274, 15.536], [10.484, 2.13, 22.796], [4.954, 0.762, 18.665], [7.168, 7.126, 16.503], [2.791, 9.135, 22.742], [2.789, 5.637, 22.744], [4.085, 0.381, 22.372], [10.192, 3.719, 18.853], [5.993, 0.244, 17.154], [2.848, 3.218, 17.799], [6.453, 9.436, 19.212], [4.775, 2.735, 18.167], [3.424, 5.031, 18.354], [10.493, 7.618, 18.456], [2.836, 7.382, 20.785], [0.347, 5.612, 19.209], [5.23, 5.63, 22.795], [0.853, 0.908, 15.899], [8.04, 5.634, 22.749], [6.85, 1.823, 19.078], [7.654, 3.43, 13.899], [0.305, 3.883, 20.983], [8.284, 10.362, 16.197], [0.306, 7.383, 20.982], [10.484, 9.132, 22.795], [9.336, 7.382, 22.375], [9.681, 3.114, 14.599], [1.249, 9.148, 19.197], [6.838, 7.524, 18.379], [9.722, 1.136, 18.366], [9.986, 10.036, 15.254], [4.084, 3.88, 22.373], [8.086, 0.382, 20.791], [0.366, 9.164, 16.902], [8.042, 2.134, 22.75], [8.087, 7.381, 20.791], [1.065, 0.334, 17.982], [4.885, 7.752, 18.0], [6.673, 2.133, 21.275], [7.131, 9.624, 13.433], [3.049, 3.152, 15.837], [6.702, 2.14, 14.9], [2.835, 0.383, 20.786], [5.558, 0.383, 20.983], [9.338, 0.381, 22.374], [0.307, 0.382, 20.979], [1.421, 5.634, 21.269], [3.355, 6.901, 18.702], [5.232, 2.131, 22.8], [6.674, 9.132, 21.272], [7.986, 0.144, 18.276], [5.56, 7.381, 20.982], [9.336, 3.882, 22.377], [8.041, 9.135, 22.748], [9.81, 4.793, 15.934], [2.833, 3.883, 20.789], [10.483, 5.633, 22.798], [6.303, 7.714, 12.162], [8.337, 2.756, 12.096], [4.391, 8.298, 12.763], [1.316, 2.705, 14.889], [1.084, 0.123, 11.967], [4.365, 10.385, 14.505], [4.803, 3.539, 15.081], [1.581, 8.911, 9.066], [6.52, 3.904, 17.964], [6.334, 0.128, 15.104], [9.892, 2.002, 12.869], [10.401, 8.296, 14.461], [5.921, 4.822, 16.054], [6.206, 6.805, 14.034], [2.835, 8.196, 14.956], [1.258, 2.048, 12.829]]}, "structure_after_r2SCAN": {"cell_angstrom": [10.5, 10.5, 28.0], "elements": "O O O O O O O O O Si O O Si Si O Si Si Si O O O O O O O Si O O O O O Si O O O O O O O O O O Si Si Si O Si O O O Si O O O Si Si O O Si Si Si O Si O Si Si O O Si O Si Si O Hf O O O O O O O Hf Hf O O O Hf Hf O Hf O O O Hf Hf O Hf O O O Hf O O O O O O Hf O O O O Hf O O Hf O Hf Hf O O O O Hf O Hf O O O O O Hf O Hf Hf O Hf Hf O Hf O Hf O O In O O In Li O Li Li In In Li O O O O O", "tags": "1001000100101011101011011101100011011110001100100000001011101111101100002221211212211121211222111111121212112122211111221221121112222212212221221111111111111111", "positions_angstrom": [[3.962, 0.483, 9.685], [7.977, 2.748, 6.827], [0.426, 9.484, 7.41], [2.527, 6.773, 11.886], [2.584, 2.646, 5.7], [4.185, 0.449, 6.161], [9.515, 9.741, 5.223], [1.475, 5.826, 9.691], [2.039, 4.202, 7.726], [7.746, 1.691, 8.023], [9.604, 0.05, 13.084], [6.371, 1.012, 7.566], [2.419, 1.006, 9.468], [0.568, 9.525, 5.783], [6.597, 5.514, 18.926], [5.342, 5.207, 9.672], [1.311, 5.921, 11.28], [9.56, 9.828, 8.197], [5.877, 9.232, 10.636], [1.297, 8.131, 5.286], [9.772, 8.804, 9.527], [3.549, 2.949, 12.487], [8.597, 4.931, 5.586], [8.447, 8.332, 11.715], [7.562, 2.284, 9.503], [2.086, 2.948, 11.773], [0.085, 3.268, 6.198], [8.112, 5.209, 14.677], [0.908, 5.372, 14.738], [8.351, 9.051, 7.442], [9.152, 0.88, 8.027], [5.559, 10.349, 6.819], [5.866, 3.975, 13.011], [0.046, 6.922, 11.423], [2.138, 6.81, 7.462], [1.33, 10.483, 10.013], [2.217, 2.442, 10.247], [5.874, 1.804, 11.556], [1.35, 4.418, 11.848], [9.245, 4.48, 8.17], [2.243, 1.184, 7.852], [7.773, 6.522, 7.537], [9.353, 7.606, 10.569], [3.476, 9.224, 13.844], [9.147, 3.828, 6.661], [1.614, 5.299, 5.403], [5.043, 3.18, 11.887], [8.038, 7.598, 5.2], [1.598, 0.23, 5.45], [6.657, 4.666, 8.797], [1.607, 3.85, 6.208], [4.051, 5.562, 8.72], [10.165, 6.702, 6.566], [6.602, 9.758, 5.679], [7.407, 1.787, 11.022], [1.216, 6.734, 6.126], [2.354, 9.437, 12.541], [8.558, 6.335, 9.984], [4.721, 9.529, 9.618], [2.69, 1.112, 6.283], [6.727, 6.026, 15.205], [3.405, 8.506, 10.074], [8.325, 9.878, 12.341], [5.749, 6.379, 10.647], [3.11, 8.252, 11.65], [8.066, 5.465, 8.717], [4.82, 3.91, 10.483], [8.069, 0.315, 11.047], [8.619, 6.443, 6.164], [5.19, 9.317, 8.051], [2.451, 5.576, 8.474], [8.099, 9.102, 5.83], [5.5, 3.717, 20.787], [4.03, 7.218, 22.174], [2.734, 1.971, 22.549], [1.864, 7.1, 17.339], [5.177, 8.967, 22.6], [8.601, 3.92, 17.408], [8.695, 8.509, 18.325], [8.03, 3.719, 20.597], [0.678, 3.641, 16.932], [6.616, 5.467, 21.077], [1.366, 1.97, 21.074], [1.297, 2.223, 18.917], [9.946, 6.549, 16.601], [3.015, 0.745, 17.761], [1.367, 8.969, 21.072], [1.122, 7.249, 15.385], [10.428, 1.967, 22.601], [4.913, 0.609, 18.49], [7.181, 7.054, 16.364], [2.735, 8.972, 22.546], [2.734, 5.473, 22.548], [4.03, 0.217, 22.177], [10.135, 3.534, 18.654], [5.926, 0.042, 16.993], [2.83, 3.079, 17.627], [6.404, 9.289, 19.037], [4.75, 2.589, 17.964], [3.405, 4.889, 18.169], [10.458, 7.483, 18.305], [2.78, 7.219, 20.589], [0.3, 5.451, 19.016], [5.175, 5.467, 22.599], [0.823, 0.814, 15.767], [7.984, 5.47, 22.553], [6.798, 1.666, 18.894], [7.612, 3.382, 13.864], [0.25, 3.72, 20.787], [8.242, 10.274, 16.047], [0.251, 7.22, 20.786], [10.428, 8.969, 22.6], [9.281, 7.219, 22.179], [9.647, 3.059, 14.465], [1.208, 9.017, 19.016], [6.801, 7.384, 18.228], [9.671, 1.048, 18.206], [9.947, 9.959, 15.121], [4.029, 3.717, 22.177], [8.03, 0.219, 20.595], [0.324, 9.053, 16.736], [7.986, 1.971, 22.554], [8.031, 7.218, 20.595], [1.036, 0.22, 17.833], [4.852, 7.61, 17.82], [6.617, 1.969, 21.079], [7.084, 9.616, 13.321], [3.033, 3.076, 15.671], [6.705, 2.108, 14.923], [2.78, 0.219, 20.591], [5.502, 0.219, 20.787], [9.283, 0.218, 22.178], [0.251, 0.219, 20.783], [1.365, 5.471, 21.073], [3.329, 6.754, 18.52], [5.177, 1.968, 22.604], [6.618, 8.969, 21.077], [7.953, 0.002, 18.116], [5.504, 7.218, 20.786], [9.28, 3.718, 22.181], [7.986, 8.971, 22.552], [9.812, 4.741, 15.777], [2.777, 3.719, 20.593], [10.427, 5.469, 22.602], [6.271, 7.716, 12.112], [8.261, 2.704, 12.057], [4.35, 8.302, 12.721], [1.269, 2.617, 14.788], [0.99, 0.095, 11.906], [4.304, 10.456, 14.349], [4.72, 3.591, 14.876], [1.541, 8.875, 9.054], [6.488, 3.762, 17.747], [6.276, 0.108, 14.977], [9.84, 1.999, 12.78], [10.37, 8.249, 14.275], [5.919, 4.757, 15.881], [6.163, 6.765, 13.927], [2.79, 8.253, 14.891], [1.201, 1.98, 12.724]]}, "run_times": ["melt and quench of 2 cells with the learned potential PET-MAD, 64 runs (160 atoms): 4,083 to 8,524 s each on 4 vCPUs (AMD EPYC).", "r²SCAN relaxation, 127 runs (160 atoms): 105 to 904 s each on 16 vCPUs (AMD EPYC, Intel Xeon).", "HSE06 single point, 4 runs (160 atoms): 442 to 1,433 s each on 16 vCPUs (AMD EPYC, Intel Xeon)."]}